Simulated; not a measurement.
{"formula": "DyCuSi", "space_group": "P6_3/mmc", "property": "surface energy and work function", "of": {"face": "(1 0 -1 0)", "termination": "half a plane of Dy, with CuSi at 1.19 Å beneath it as cut"}, "method": {"name": "r²SCAN on a slab", "program": "our DFT code", "known_error": "In our r²SCAN tests, work functions were 0.2 eV too low on average and up to 0.7 (37 faces of 16 crystals), and five elements' mean surface energies within 21% of measurement; compounds' are untested."}, "notes": ["The surface stress is rough: in our test on one face of a metal, it went from 0.8 to 1.9 N/m with the mesh and the thickness.", "The cut leaves half of one plane on each side, and a face that ends in a whole plane can have very different values.", "The cut breaks 19.3 Dy–Cu (3.03 Å), 19.3 Dy–Si (3.03 Å) and 6.4 Cu–Si (2.37 Å) bonds per nm², for the two new faces together.", "The slab is bare and stoichiometric. A learned potential (PET-OMat) chose its cut and starting positions, from which r²SCAN relaxed it. A reconstruction may have been missed, and no other thickness was tried.", "The remaining notes are on the crystal's structure and ground state.", "Dy is calculated as trivalent, with its 4f electrons held in the core, so their moment and levels are left out. Its PAW file is pslibrary's, regenerated with an added f projector that was set by agreement with VASP."], "caution": "The crystal's structure or ground state is in some doubt; see the notes after the results.", "values": {"surface_energy_J_per_m2": 1.96, "work_function_eV": 2.27, "tensile_surface_stress_averaged_over_directions_N_per_m": -0.1, "outer_atoms_move_out_from_slab_middle_A": {"Dy": -0.13}}, "structure": {"cell": {"a": 4.105, "c": 7.566}, "sites": [["Dy", "2a", 0, 0, 0], ["Cu", "2c", "1/3", "2/3", 0.25], ["Si", "2d", "1/3", "2/3", 0.75]], "relaxed_in": "r²SCAN", "starting_structure": "a measured one from the Crystallography Open Database", "slab": {"atoms": 24, "thickness_A": 14.2, "surface_cell": {"a": 4.1, "b": 7.57, "gamma": 90.0}}}, "ground_state": {"method": "r²SCAN", "program": "our DFT code", "energy_above_hull_meV_per_atom": 0, "magnetic_order_without_4f_moments": "none"}, "notes_on_the_results": {"notes": ["Another cut of this face gives 1.98 J/m², as the mean of its two sides.", "The remaining notes are on the crystal's structure and ground state.", "Learned potentials relaxed some other structures of this formula and put them higher, and DFT didn't calculate them, so one may still be lower."]}, "run_times": {"this_property": ["The learned potential PET-OMat, first guess at the structure, which DFT may not use (6 atoms): 16 s on 4 vCPUs (AMD EPYC).", "The learned potential PET-OMat, screening and relaxations of candidate slabs, 3 runs (at most 112 atoms): from 26 s (1 face) to 3.2 min (13 faces) on 16 vCPUs (Intel Xeon), summing to 4.7 min.", "Our DFT code, r²SCAN relaxation in a fixed cell, 5 runs (cell with vacuum): from 14 s (12 atoms, 81 k-points, 6 steps) to 51 s (24 atoms, 45 k-points, 7 steps) on 16 vCPUs, summing to 2.8 min.", "Our DFT code, r²SCAN single point, 5 runs: from 18 s (12 atoms, 1,008 k-points) to 70 s (24 atoms, 112 k-points, cell with vacuum) on 16 vCPUs, summing to 4.3 min.", "Our DFT code, r²SCAN single point, 4 runs: from 16 s (6 atoms, 1,764 k-points) to 90 s (6 atoms, 2,184 k-points) on 4 vCPUs (Intel Xeon), summing to 3.7 min.", "Together these used 3.4 vCPU-hours.", "These runs were for 5 cuts of its faces together."]}}